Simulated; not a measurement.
{"formula": "Cd2B2O5", "space_group": "P-1", "property": "point defect", "of": {"defect": "Be on B's site", "site": ["B", "2i", 0.3227, 0.8745, 0.1813]}, "method": {"name": "r²SCAN supercell at one k-point, searched from several starting structures in PBEsol, corrected for its size, and set against HSE06's band edges", "program": "VASP 6.6.1, with our DFT code for the band edges and the permittivity, and pydefect 0.10.1 for the correction", "known_error": "Twenty-four acceptors' levels were 0.26 eV from measured ones on average, and mostly too deep, and localised holes were up to 0.8 eV too deep; formation energies were 0.5 eV off for Schottky and Frenkel pairs, nearly all in halides, and a like calculation of neutral oxygen vacancies was 0.8 eV off."}, "notes": ["This Be has no valence electron left to give once the defect's charge is −1, so at +1 the further holes are on the host's atoms. Only the nearest neighbours are listed, so longer bonds may be left out. HSE06 often makes so wide a gap too narrow, by a few tenths of an eV or, in the widest, by over 2 eV, so levels may lie further from one edge or both than is given, and one just inside the true gap may be missed. The edges' error also passes into the formation energies of charged states, and of those with a shallow or localised carrier.", "The remaining notes are on the crystal's structure and ground state.", "The gap in r²SCAN is typically 20 to 30% too narrow, by our tests."], "caution": "Some of these results are doubtful; see the notes after them.", "values": {"host_band_gap_eV": 4.36, "stable_charges": [1, 0, -1], "transition_levels": [{"charges": "+1/0", "above_valence_band_eV": null, "below_conduction_band_eV": null}, {"charges": "0/-1", "above_valence_band_eV": 1.49, "below_conduction_band_eV": 2.87, "kind": "hole localised at the defect"}], "formation_energy_with_fermi_level_at_valence_band_top_eV": {"+1": 1.39, "0": 2.02, "-1": 3.51}, "formation_energy_with_fermi_level_in_mid_gap_eV": 1.33, "growth_for_these_energies": {"favours_the_defect": "most", "chemical_potentials_from_elements_at_0_K_eV": {"Be": -4.86, "B": -4.97}, "in_equilibrium_with": ["O₂ gas at 1000 K and 1 bar", "solid Cd₃(BO₃)₂ from the Materials Project", "solid BeO from the Materials Project"]}, "unpaired_electrons": {"+1": 0, "0": 1, "-1": 0}, "capture_of_a_carrier": {"charge_before": 0, "captures": "electron", "zero_phonon_line_eV": 2.87, "relaxation_energy_eV": 1.1, "mean_phonon_energy_meV": 67, "huang_rhys_factor": 16.5, "classical_barrier_to_nonradiative_capture_eV": 0.71, "emission_peak_if_radiative_eV": 1.77, "emission_width_at_300_K_eV": 0.69}}, "structure": {"cell": {"a": 3.45, "b": 6.372, "c": 9.965, "alpha": 105.72, "beta": 90.78, "gamma": 91.82}, "sites": [["Cd", "2i", 0.2257, 0.3473, 0.0924], ["Cd", "2i", 0.2495, 0.7764, 0.6255], ["B", "2i", 0.3227, 0.8745, 0.1813], ["B", "2i", 0.3284, 0.3274, 0.656], ["O", "2i", 0.2007, 0.0802, 0.1981], ["O", "2i", 0.2569, 0.2922, 0.5177], ["O", "2i", 0.2713, 0.705, 0.0645], ["O", "2i", 0.2737, 0.524, 0.7495], ["O", "2i", 0.4767, 0.1527, 0.6999]], "relaxed_in": "r²SCAN", "starting_structure": "a measured one from the Crystallography Open Database"}, "ground_state": {"method": "r²SCAN", "program": "our DFT code", "energy_above_hull_meV_per_atom": 0, "magnetic_order": "none"}, "notes_on_the_results": {"notes": ["Charges from +3 to −1 were calculated, in a supercell of 90 atoms whose images lie 9.5 Å apart. There, at one mean-value k-point, away from Γ, VASP relaxed 14 defect structures with PBEsol, and then, with r²SCAN, the best at each charge that the defect held. A relaxation stops, often at its first step in the second functional, once it is predicted to gain under 4 meV more in the first or 8 meV in the second, and that gain is counted. One that runs out of steps may have up to 50 meV left. The size correction (after Kumagai and Oba) uses a static permittivity of 7.3 to 11.0 by axis. Of two sites it is on the one that is lowest at a charge of −1, by 0.15 eV in PBEsol. Its other charges were started only there, and on another site its levels may differ.", "Aligned by the mean electrostatic potential, HSE06's valence-band top lies 0.82 eV below r²SCAN's, and its conduction-band bottom 0.38 eV above r²SCAN's, whose gap is 3.16 eV with the supercell's settings. Unless it is said below, a deep level stays put while those edges move, so its depth changes by that edge's shift.", "The level (+1/0) isn't settled, since if the localised hole comes out too deep, it comes out too near the valence band. The crossing (+1/−1) doesn't depend on that, and lies 1.06 eV above the valence-band top. At the level (0/−1) the hole is localised on a single O (one with 1 Be and 3 Cd neighbours). Its energy is taken from the orbital that it empties, in the distorted cell with that orbital filled, since r²SCAN would spread it out, and moves with the valence-band top from r²SCAN to HSE06.", "At a charge of −1, it has 3 O at 1.51 to 1.56 Å, where B had 3 O at 1.36 to 1.42 Å. At a charge of +1, it has 4 O at 1.51 to 1.67 Å, where B had 3 O at 1.36 to 1.42 Å, and lies 0.6 Å off the site, and 3 O atoms have moved 0.6 to 0.8 Å off their sites, and two O have formed a bond of 1.53 Å. At a charge of 0 the defect has the localised hole. 71% of its orbital is on one O, with 12% on another O nearby. The first O's bond to Be, of 1.51 Å, lengthens by 0.03 Å, and its 3 bonds to Cd, of 2.15 to 2.37 Å, lengthen by between 0.09 and 0.39 Å. The O moves 0.26 Å relative to those neighbours.", "At a charge of 0 the defect can capture an electron from the conduction-band bottom, which frees 2.87 eV. The atoms then move, by 3.6 amu^½ Å in mass-weighted distance, and give 1.10 eV to phonons, so the emission peaks at 1.77 eV. Of that relaxation, 0.37 eV is the correction for the cell's size, mostly for the ions' polarisation beyond it. The motion and its forces are only those within the cell. By the forces that set off that motion, the phonons' mean energy is 67 meV, and so the Huang–Rhys factor is 16. That makes the band 0.64 eV wide at half its height in the cold, and 0.69 eV at 300 K. The two states' parabolas cross 0.71 eV up, which is the classical barrier to capture without light. Any error in HSE06's gap passes into these energies. Stiff modes rule the phonons' mean energy, so the Huang–Rhys factor is a lower bound. In our tests in GaN, this method's emission peaks were 0.15 to 0.9 eV too low.", "By this method a hole also traps itself in the perfect crystal, by 0.81 eV, so no more than the rest of its depth binds it to the defect.", "These numbers aren't settled, and are only for information. Counted from the valence-band top, the runs put the level (+1/0) at 0.64 eV.", "O₂ is taken as no richer than at 1000 K and 1 bar, and all else is at 0 K. With the Fermi level less than 0.85 eV below the conduction-band bottom its energy is below zero, so it would form until it had pushed the Fermi level back."]}, "run_times": {"this_property": ["Our DFT code, r²SCAN single point (18 atoms, 48 k-points): 14 s on 4 vCPUs (Intel Xeon 6975P-C).", "Our DFT code, HSE06 single point with band energies (18 atoms, 30 k-points, bands at 1 k-point): 91 s on 16 vCPUs (Intel Xeon).", "Our DFT code, r²SCAN single point with band energies (18 atoms, 96 k-points, bands at 4 k-points): 32 s on 4 vCPUs (Intel Xeon 6975P-C).", "Our DFT code, r²SCAN DFPT Γ-point phonons, permittivity and Born charges with their ground state (18 atoms, 48 k-points, further k-points of its own for the field's response): 6 s on one H100 GPU.", "pydefect, finite-size charge corrections, 22 runs: 1 to 4 s each on 4 vCPUs (AMD EPYC), summing to 51 s.", "Its runs, timed or not, include those on the perfect crystal, and any on an element, but not those behind its hull of competing phases."]}}